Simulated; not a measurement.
{"formula": "C13H9NO5", "space_group": "P-1", "property": "Bader charges", "method": {"name": "r²SCAN+rVV10, with Bader's analysis of the density", "program": "our DFT code", "known_error": "In our tests on over 100 crystals, our DFT code's and VASP's mean charges of an element differed by 0.01 e in the median, and by about 0.3 e at most, in perchlorates, where our DFT code's match a calculation with all the electrons."}, "notes": ["Sites are numbered by element in the order of the structure's list, and are given only where an element's atoms differ by 0.05 e or more.", "A Bader charge is not an oxidation state: in a salt it's usually smaller, and in an alloy it also counts how the atoms share the space.", "Our own script averages the atoms' charges, and gives any maximum of the density on a bond between two like atoms of a non-metal or metalloid to those atoms.", "The remaining notes are on the crystal's structure and ground state.", "In a crystal of molecules, the gap in r²SCAN+rVV10 was typically 35 to 45% narrower than by G₀W₀ in our tests."], "structure": {"cell": {"a": 7.291, "b": 7.618, "c": 10.062, "alpha": 77.92, "beta": 86.71, "gamma": 83.73}, "sites": [["C", "2i", 0.0962, 0.373, 0.2618], ["C", "2i", 0.1087, 0.2588, 0.3896], ["C", "2i", 0.1682, 0.5372, 0.246], ["C", "2i", 0.1742, 0.6827, 0.1247], ["C", "2i", 0.1901, 0.3088, 0.4967], ["C", "2i", 0.2473, 0.5884, 0.3531], ["C", "2i", 0.2354, 0.9724, 0.8473], ["C", "2i", 0.2601, 0.4756, 0.48], ["C", "2i", 0.2587, 0.0653, 0.9606], ["C", "2i", 0.2725, 0.9934, 0.0948], ["C", "2i", 0.3016, 0.772, 0.306], ["C", "2i", 0.2826, 0.2571, 0.9207], ["C", "2i", 0.3792, 0.7742, 0.7146], ["H", "2i", 0.0317, 0.3363, 0.1786], ["H", "2i", 0.0537, 0.1292, 0.4052], ["H", "2i", 0.1969, 0.2185, 0.5951], ["H", "2i", 0.2991, 0.0814, 0.162], ["H", "2i", 0.2701, 0.6846, 0.7308], ["H", "2i", 0.2987, 0.3234, 1.0069], ["H", "2i", 0.3203, 0.5139, 0.5643], ["H", "2i", 0.3604, 0.8763, 0.6218], ["H", "2i", 0.513, 0.6969, 0.7113], ["O", "2i", 0.1161, 0.6922, 0.0132], ["O", "2i", 0.1059, 0.0087, 0.7727], ["O", "2i", 0.2905, 0.3408, 0.8036], ["O", "2i", 0.3643, 0.8711, 0.3666], ["O", "2i", 0.3824, 0.8585, 0.8302], ["N", "2i", 0.2616, 0.8206, 0.1641]], "relaxed_in": "r²SCAN+rVV10", "starting_structure": "a measured one from the Crystallography Open Database"}, "values": {"mean_charges_e": {"C": 0.49, "H": 0.09, "O": -1.19, "N": -1.29}, "charges_of_unlike_sites_e": {"C1": -0.01, "C2": -0.02, "C3": -0.04, "C4": 1.45, "C5": -0.01, "C6": -0.04, "C7": 1.7, "C8": 0.0, "C9": 0.03, "C10": 0.46, "C11": 1.44, "C12": 1.04, "C13": 0.4, "H1": 0.12, "H2": 0.09, "H3": 0.13, "H4": 0.14, "H5": 0.07, "H6": 0.05, "H7": 0.1, "H8": 0.09, "H9": 0.05, "O1": -1.19, "O2": -1.23, "O3": -1.19, "O4": -1.18, "O5": -1.15}, "mean_basin_volumes_Å3": {"C": 8.9, "H": 6.0, "O": 17.0, "N": 11.3}}, "ground_state": {"method": "r²SCAN+rVV10", "program": "our DFT code", "energy_above_hull_meV_per_atom": 271, "magnetic_order": "none"}, "notes_on_the_results": {"notes": ["The remaining notes are on the crystal's structure and ground state.", "Its volume ends 7% smaller than in the measured structure from which it began. The calculation leaves out thermal and zero-point expansion."]}, "run_times": {"this_property": ["Our DFT code, r²SCAN+rVV10 single point with Bader charges (56 atoms, 75 k-points): 36 s on 16 vCPUs (AMD EPYC)."]}}